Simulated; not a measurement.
{"formula": "CaZrFe2Si2C", "space_group": "Cm", "property": "altermagnetism and spin splitting", "method": {"name": "r²SCAN", "program": "dft", "known_error": "Its classing of a given order agreed with a second analysis for all 137 antiferromagnets in our tests, so it is as sure as the calculated order and structure."}, "notes": ["The remaining notes are on the crystal's structure and ground state.", "r²SCAN puts the magnetic metals Cr, Fe and Co too low in energy beside many of their compounds, so one that has been made can seem unstable, most of all where that element is among its competing phases.", "r²SCAN can give a metal moments that are too large, or that the real one lacks, and can choose the wrong order."], "caution": "The crystal's structure or ground state is in some doubt; see the notes after the results.", "values": {"is_altermagnet": false, "largest_spin_moment_within_a_sphere_μB": 1.5}, "structure": {"cell": {"a": 10.487, "b": 3.84, "c": 6.652, "beta": 129.39}, "sites": [["Ca", "2a", 0, 0, 0], ["Zr", "2a", 0.1223, 0, 0.5846], ["Fe", "2a", 0.3627, 0, 0.1974], ["Fe", "2a", 0.7698, 0, 0.3972], ["Si", "2a", 0.41, 0, 0.5872], ["Si", "2a", 0.7168, 0, -0.0062], ["C", "2a", 0.5745, 0, 0.3275]], "relaxed_in": "r²SCAN", "starting_structure": "a calculated one from the Open Quantum Materials Database"}, "ground_state": {"method": "r²SCAN", "program": "dft", "energy_above_hull_meV_per_atom": 128, "magnetic_order": "antiferromagnetic"}, "notes_on_the_results": {"notes": ["In the calculated order, spins are opposed in half of the Fe1–Fe2 pairs at 2.84 Å and in all at 3.58 Å. An element's sites are numbered as they come in the structure. The real crystal's pattern can be another.", "It isn't an altermagnet, since a translation takes one spin's atoms to the other's, which makes the two spins' bands the same at every k-point. None of the orders that were searched is one.", "The remaining notes are on the crystal's structure and ground state.", "In its magnetic order, a distortion shifts atoms by up to 0.01 Å, which is averaged out in the structure that is given."]}}